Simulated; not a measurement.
{"formula": "Ho5Tc2O12", "space_group": "C2/m", "property": "refractive index and optical absorption", "method": {"name": "r²SCAN by independent particles, moved to HSE06's gap, without excitons, local fields, phonons or spin–orbit coupling", "program": "our DFT code", "known_error": "We have no test on magnets or with 4f electrons held in the core, and in our tests on 54 other crystals with direct gaps over 1.2 eV, it missed the refractive index measured below the gap by 3% on average."}, "notes": ["The onsets share the error of HSE06's gap. In our one test on a magnet of a 4d or 5d metal HSE06's gap was about 2 eV wider than the measured one, and in 44 magnetic insulators of 3d metals it missed by 0.7 eV on average.", "The remaining notes are on the crystal's structure and ground state.", "Ho is calculated as trivalent, with its 4f electrons held in the core, so their moment and levels are left out. Its PAW file is pslibrary's, regenerated with an added f projector that was set by agreement with VASP.", "r²SCAN can choose the wrong magnetic order, or give one to a crystal that really has none."], "caution": "Some of these results are doubtful; see the notes after them.", "structure": {"cell": {"a": 12.27, "b": 5.638, "c": 7.389, "beta": 107.8}, "sites": [["Ho", "2a", 0, 0, 0], ["Ho", "4i", 0.3034, 0, 0.1415], ["Ho", "4i", 0.3133, 0, 0.6735], ["Tc", "4h", 0, 0.2213, 0.5], ["O", "4i", 0.0007, 0, 0.2973], ["O", "4i", 0.4989, 0, 0.321], ["O", "8j", 0.1538, 0.2518, 0.0738], ["O", "8j", 0.165, 0.253, 0.584]], "relaxed_in": "r²SCAN", "starting_structure": "a calculated one from the Alexandria database"}, "values": {"refractive_index_at_long_wavelengths": 2.52, "electronic_permittivity": 6.35, "refractive_index_at_589_nm": 2.06, "refractive_index_at_589_nm_by_polarisation": {"nearly perpendicular to the ac plane": 1.86, "at 27° from c": 2.08, "at 45° from a": 2.23}, "birefringence_at_long_wavelengths": 0.815, "birefringence_at_589_nm": 0.378, "abbe_number": null, "onset_of_direct_absorption_at_1_per_μm_eV": 1.32, "onset_above_band_gap_eV": 0.11, "onset_of_direct_absorption_at_10_per_μm_eV": 1.32, "direct_absorption_at_589_nm_per_μm": 0, "efficiency_of_an_ideal_solar_cell_0.5_μm_thick_by_direct_absorption_percent": 17.0}, "ground_state": {"method": "r²SCAN", "program": "our DFT code", "energy_above_hull_meV_per_atom": 0, "magnetic_order_without_4f_moments": "antiferromagnetic"}, "notes_on_the_results": {"notes": ["Every transition is moved up by 1.11 eV, which makes the least direct gap 1.32 eV, as in HSE06. The band gap in HSE06 is 1.21 eV, and without phonons nothing is absorbed between the two.", "The transition across r²SCAN's least direct gap is weak: its Kane energy 2|p|²/m is 0.02 eV, as a mean over polarisations. No transition at that point up to 3.0 eV higher has a mean Kane energy of 1 eV. But absorption is strong just above that gap, so the transition across the least direct gap doesn't describe the edge.", "The polarisations' onsets lie close together: their spread, from where one reaches 1 per μm to where all do, is 0.08 eV.", "Up to 8 eV, the mean ε₂, smoothed by 0.1 eV, has 5 peaks, of which the lowest in energy and the most prominent are 9.7 at 1.4 eV, 2.1 at 3.0 eV, 1.4 at 3.5 eV and 6.6 at 4.6 eV.", "The mean index rises by 0.4499 from 656 to 486 nm, for an Abbe number of 2.4, which doesn't count, since the crystal absorbs at or near those wavelengths.", "Sunlight (AM1.5G) offers 39.7 mA/cm² above the band gap of 1.21 eV, of which a film 500 nm thick on a mirror, with no reflection at its front, absorbs 20.7 by direct transitions. With only the radiative loss of a perfect absorber with that gap, a film's efficiency would be 17.0%. That is as uncertain as the absorption near the edge.", "The shift exceeds the gap that it corrects, so the strength of the absorption near the edge is uncertain. Where that absorption is strong, the index is uncertain too, even at long wavelengths. In a magnet one shift for all transitions is crude, and those within an ion's own shell, which colour many such crystals, are missing. The 4f electrons of Ho are held in the core, so every transition from or to them is missing, and the real crystal can absorb light below these onsets.", "HSE06 can hold up moments and open a false gap in a compound of a 4d or 5d metal that is really a metal, as many ruthenates and molybdates are.", "The remaining notes are on the crystal's structure and ground state.", "Without a U, the gap in r²SCAN of a compound with moments on an open d shell can be several times too narrow."]}, "run_times": {"this_property": ["Our DFT code, HSE06 single point with band energies, 2 runs (38 atoms, 18 k-points, bands at 6 k-points, spin-polarised): 16 to 19 min each on 32 vCPUs (Intel Xeon).", "Our DFT code, PBEsol+U single point, 5 runs (38 atoms, 8 k-points, spin-polarised): 33 to 75 s each on 4 vCPUs (Intel Xeon), summing to 4.6 min.", "Our DFT code, PBEsol+U single point (38 atoms, 8 k-points, spin-polarised): 2.0 min on 16 vCPUs (Intel Xeon).", "Our DFT code, PBEsol+U search for the lowest filling of the orbitals (38 atoms, 8 k-points, spin-polarised, light settings): 10 min on 4 vCPUs (Intel Xeon).", "Our DFT code, r²SCAN single point with independent-particle optics (38 atoms, 90 k-points, 334 bands, k·p interpolation between the k-points, spin-polarised): 7.0 min on 16 vCPUs (Intel Xeon).", "Our DFT code, r²SCAN single point with independent-particle optics (38 atoms, 90 k-points, 1 k-point for the optics, 114 empty bands, spin-polarised): 2.0 min on 16 vCPUs (Intel Xeon).", "Together these used 23 vCPU-hours."]}}